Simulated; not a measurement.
{"formula": "Rb4Ce3TbS8", "space_group": "R-3m", "property": "relaxed structure and formation energy", "method": {"name": "r²SCAN+rVV10", "program": "our DFT code", "known_error": "On compounds with a large volume per atom in our tests, it missed measured formation enthalpies by 0.06 eV per atom and volumes by 1.7% on average. Its competing phases and elements may have used any of our builds. Put on one zero, their energies agreed within 0.13 meV per atom in nine of ten, but about one magnetic run in fifty ended in another state."}, "notes": ["A learned potential took the relaxation's first steps, and DFT finished it. No distortion of lower symmetry was looked for, except any that an order of spins or orbitals brings, so the crystal may be unstable against one.", "The hull is built from a list of measured and predicted phases of these elements, in the same method. Most of those were relaxed by a learned potential and then loosely by DFT, which in a few left the potential's cell as it was.", "A label such as Rb1 counts that element's sites, in the structure's order.", "The formation energy is relative to bcc Rb, fcc Ce, hcp Tb (taken without spin, though weak 5d moments would lower that metal by about 20 meV per atom in r²SCAN with 4f frozen) and orthorhombic S₈.", "Our list of phases has no other structure of this formula, so none was compared.", "Tb is calculated as trivalent, with its 4f electrons held in the core, so their moment and levels are left out. Its PAW file is pslibrary's, regenerated with an added f projector that was set by agreement with VASP.", "Holding 4f in the core leaves false steps in formation energy from one lanthanide to the next. The energy above the hull mostly cancels these steps. r²SCAN leaves the 4f electron of trivalent Ce at the Fermi level, which can make an insulator a metal. A partly filled 4f shell has several states in r²SCAN, and a calculation can end in one that is up to 0.1 eV per atom above the lowest. A frozen 4f shell overstates the lanthanides' contraction. In our r²SCAN tests against measured cells, insulators' volumes were typically 2% too large with Pr or Nd and 1 to 2% too small with Dy to Tm, against 0.5% too large with Y, La or Lu.", "r²SCAN+rVV10 can choose the wrong magnetic order, or give one to a crystal that really has none.", "The moment on Ce is the spin alone, without the orbital moment, which opposes the spin and is usually larger."], "caution": "Some of these results are doubtful; see the notes after them.", "structure": {"cell": {"a": 8.395, "c": 22.815}, "sites": [["Rb", "3a", 0, 0, 0], ["Rb", "9e", 0.5, 0, 0], ["Ce", "9d", 0.5, 0, 0.5], ["Tb", "3b", 0, 0, 0.5], ["S", "6c", 0, 0, 0.2333], ["S", "18h", 0.1624, 0.8376, 0.5658]], "relaxed_in": "r²SCAN+rVV10", "before_relaxation": {"source": "a calculated one from the Alexandria database", "space_group": "R-3m", "cell": {"a": 8.424, "c": 23.037}, "sites": [["Rb", "3a", 0, 0, 0], ["Rb", "9e", 0.5, 0, 0], ["Ce", "9d", 0.5, 0, 0.5], ["Tb", "3b", 0, 0, 0.5], ["S", "6c", 0, 0, 0.2322], ["S", "18h", 0.1634, 0.8366, 0.5648]]}}, "values": {"formation_energy_eV_per_atom": -2.136, "energy_above_hull_meV_per_atom": 4, "band_gap_eV": 0.81, "density_g_per_cm3": 4.21, "volume_Å3_per_atom": 29.01, "magnetic_order_without_the_4f_moments_of_Tb": "antiferromagnetic", "kind_of_order_is_decided_in_this_method": false, "net_moment_without_the_4f_moments_of_Tb_μB_per_formula_unit": 0.0, "dimensions_of_bonding": 3, "is_polar": false, "nearest_neighbours_Å": {"Tb–S": 2.8, "Ce–S": 2.86, "Rb–S": 3.32}, "neighbours": {"Rb1": "6 S at 3.39 Å [RbS₆ octahedron, angles 79 to 101°]", "Rb2": "6 S (4 at 3.32 and 2 at 3.33 Å) [RbS₆ octahedron, angles 76 to 104°]", "Ce": "6 S (2 at 2.86 and 4 at 2.88 Å) [CeS₆ octahedron, angles 83 to 97°]", "Tb": "6 S at 2.80 Å [TbS₆ octahedron, angles 86 to 94°]", "S1": "3 Ce at 2.86 Å and 3 Rb at 3.33 Å", "S2": "1 Tb at 2.80 Å, 2 Ce at 2.88 Å and 3 Rb (2 at 3.32 and 1 at 3.39 Å)"}, "lowest_mixture_of_other_formulas": [{"formula": "RbCeS2", "space_group": "R-3m", "share_of_atoms": 0.75, "formation_energy_eV_per_atom": -2.128, "structure_is_from": "the Materials Project"}, {"formula": "RbTbS2", "space_group": "R-3m", "share_of_atoms": 0.25, "formation_energy_eV_per_atom": -2.179, "structure_is_from": "the Materials Project"}], "energy_above_that_mixture_meV_per_atom": 4}, "notes_on_the_results": {"notes": ["Through its 6 S, Ce shares edges with 4 Ce and 2 Tb. Through its 6 S, Tb shares edges with 6 Ce. That count leaves out Rb.", "The magnetic order is undecided, since the states that were compared may fill their orbitals differently.", "Whether the band gap is direct is left open, since the calculated cell, of 32 atoms, is nearly 8 copies of a smaller one, whose bands it folds together.", "Beside the open 4f shell of trivalent Ce, the gap in r²SCAN+rVV10 usually opens at the 4f levels, and one of this size was typically a third of HSE06's in our tests."]}, "run_times": {"relaxation_and_ground_state": ["The learned potential PET-OMat, first guess at the structure, which DFT may not use (16 atoms): 11 s on 4 vCPUs (AMD EPYC).", "Our DFT code, r²SCAN+rVV10 single point (16 atoms, 25 k-points, spin-polarised): 5.0 min on 4 vCPUs (Intel Xeon).", "Our DFT code, r²SCAN+rVV10 single point, 4 runs (16 atoms, spin-polarised): from 72 s (50 k-points, light settings) to 3.0 min (108 k-points) on 16 vCPUs (Intel Xeon), summing to 8.4 min.", "Our DFT code, r²SCAN+rVV10 relaxation (16 atoms, 50 k-points, spin-polarised, 6 steps): 3.5 min on 16 vCPUs (Intel Xeon).", "Our DFT code, r²SCAN+rVV10 single point (16 atoms, 50 k-points, light settings): 18 s on 4 vCPUs (Intel Xeon).", "Our DFT code, r²SCAN+rVV10 single point, 4 runs (spin-polarised): from 10 s (16 atoms, 50 k-points, light settings) to 1.8 min (32 atoms, 48 k-points) on 16 vCPUs (Intel Xeon), summing to 3.2 min.", "Our DFT code, r²SCAN+rVV10 single point with band energies, 2 runs (32 atoms, 48 k-points, spin-polarised): 48 s (bands at 5 k-points) and 3.5 min (bands at 78 k-points) on 16 vCPUs.", "Together these used 5.6 vCPU-hours."]}}